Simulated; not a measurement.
{"formula": "La2MgNi2", "space_group": "P4/mbm", "property": "core-level binding energy in X-ray photoemission", "of": {"line": "Mg 2p3/2"}, "method": {"name": "HSE06 without the valence electrons' spin–orbit coupling, with a core electron lifted to the Fermi level on one atom in a supercell of 40 atoms, and the valence electrons relaxed (ΔSCF)", "program": "dft", "known_error": "In our tests without moments, this calculation in HSE06 missed 25 measured lines of B to Ti by 0.45 eV on average, mostly on the low side."}, "notes": ["The energies are the calculation's own, with no measured line to set their scale. In the supercell, the DFT code's search for a lower state of the electrons was off. Satellites, vibrations and surfaces are left out."], "caution": "The crystal's structure or ground state is in some doubt; see the notes after the results.", "values": {"binding_energy_from_the_fermi_level_eV": 49.03, "counted_from": "the Fermi level"}, "structure": {"cell": {"a": 7.632, "c": 3.889}, "sites": [["La", "4g", 0.1731, 0.6731, 0], ["Mg", "2b", 0, 0, 0.5], ["Ni", "4h", 0.3805, 0.8805, 0.5]], "relaxed_in": "r²SCAN", "starting_structure": "a calculated one from the Materials Project"}, "ground_state": {"method": "r²SCAN", "program": "dft", "energy_above_hull_meV_per_atom": 0, "magnetic_order": "none"}, "notes_on_the_results": {"notes": ["The same calculation in plain r²SCAN gives 50.35 eV. Part of that difference is the core's own, and alike in all of the element's crystals.", "The remaining notes are on the crystal's structure and ground state.", "Learned potentials relaxed some other structures of this formula and put them higher, and DFT didn't calculate them, so one may still be lower."]}, "run_times": {"this_property": ["HSE06 single point (10 atoms, 108 k-points): 2.4 min on 16 vCPUs (Intel Xeon).", "HSE06 ΔSCF core-level binding energy from a ground state and a spin-polarised core-hole run (40 atoms, 3×3×3 k-mesh): 40 min on 32 vCPUs (AMD EPYC).", "r²SCAN single point (10 atoms, 108 k-points): 10 s on 4 vCPUs (Intel Xeon).", "r²SCAN ΔSCF core-level binding energy from a ground state and a spin-polarised core-hole run (40 atoms, 3×3×3 k-mesh): 41 s on 16 vCPUs (AMD EPYC).", "Together these used 22 vCPU-hours."]}}